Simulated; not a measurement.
{"material": "amorphous Hf₀.₉Nb₀.₁O₂.₀₅ on GaN", "family": "amorphous insulators on GaN and silicon carbide", "design": {"channel": "GaN", "host": "Hf", "guest": "Nb", "share": 0.1, "nitrogen": 0}, "what": "one periodic stack of amorphous Hf₀.₉Nb₀.₁O₂.₀₅ and GaN(0001), with two interfaces", "formula": "Ga120Hf32Nb4H18N120O83", "method": "Quenched from the melt with the learned potential PET-MAD, and partly relaxed in r²SCAN with the channel's inner planes held. The barriers use this stack's line-up, HSE06 edges for the channel, and dielectric-dependent PBE0 edges for the vibrating glass. The channel is two mirrored halves, whose backs are capped with hydrogen and face each other across a gap.", "check_against_measurements": {"summary": "Barriers for holes were compared with 18 photoemission values from three groups, mostly of simple oxides on GaN. A change of insulator within one group's values was 0.63 eV off, against 1.03 eV for predicting no change, but among the metal oxides alone it was hardly better than predicting no change. Barriers for electrons failed the same check (1.6 eV off, no better than no change), and oxynitrides, the interface's own dipole and the other properties are unchecked.", "properties": {"barrier for holes": {"bar": "missed, with an error in a change of 0.63 eV, where 0.5 was allowed and predicting no change gives 1.03", "least_change_taken_as_resolved": "0.65 eV"}}, "failed": {"barrier for electrons": "an error in a change of 1.63 eV, against a bar of 0.50 and 1.60 for predicting no change"}}, "known_limit": "Against 12 measured cases on GaN and SiC, ten of this method's conduction edges were within about 0.8 eV, as often high as low. MgO's was about 3 eV too low, and that of an oxide of Al and Ti 1.5 eV too high. So a change in the barrier for electrons between insulators was no better than predicting none.", "caveats": ["By our own rule, a cell is partly crystallised if its cations' strongest Bragg peak is over half a perfect crystal's. Glassy ones have 0.15 to 0.4 of it, and some lie between.", "The hybrid's gaps of these glasses can miss those of real films by about 2 eV either way. Silica's is 9.9 eV against a measured 8.9 (Afanas'ev and Stesmans, 2000), and MgO's barriers on GaN are 2.3 eV for holes and 0.1 for electrons, against a measured 1.2 and 2.8 (Supardan and colleagues, 2019)."], "against_photoemission": "This very pair wasn't compared. In the check's HfO₂ on GaN, the barrier for holes is 0.31 eV above the median of 2 series of measurements (whose values span 1.3 eV). This design may miss by another amount.", "quench_ps": 13.8, "partly_crystallised": false, "strongest_bragg_peak_of_the_cations": 0.431, "barriers_ev": {"electrons": 1.881, "holes": 0.848}, "r2scan_gap_at_one_k_point_ev": 2.228, "largest_force_left_ev_angstrom": 0.1, "structure_from_learned_potential": {"lattice_angstrom": [[9.567, 5.524, 0.0], [-9.567, 5.524, 0.0], [0.0, 0.0, 46.735]], "sites_fractional": [["Ga", 0.996, 0.4978, 0.5977], ["Ga", 0.1665, 0.8353, 0.6006], ["Ga", 0.9989, 0.0015, 0.601], ["Ga", 0.1636, 0.333, 0.5995], ["Ga", 0.3322, 0.6725, 0.6001], ["Ga", 0.332, 0.1712, 0.6016], ["Ga", 0.4956, 0.5036, 0.6008], ["Ga", 0.666, 0.8403, 0.5996], ["Ga", 0.5006, 0.0047, 0.6009], ["Ga", 0.663, 0.3336, 0.5984], ["Ga", 0.8272, 0.667, 0.5969], ["Ga", 0.8337, 0.1664, 0.5986], ["N", 0.1637, 0.668, 0.5868], ["N", 0.3334, 0.0045, 0.5874], ["N", 0.1659, 0.1669, 0.5866], ["N", 0.3288, 0.5034, 0.5869], ["N", 0.498, 0.8385, 0.5862], ["N", 0.4967, 0.3376, 0.5869], ["N", 0.6601, 0.6698, 0.5863], ["N", 0.8346, 0.9996, 0.5856], ["N", 0.6665, 0.1679, 0.5863], ["N", 0.8294, 0.4996, 0.5848], ["N", 0.9993, 0.8344, 0.5872], ["N", 0.999, 0.3329, 0.5855], ["Ga", 0.1668, 0.6673, 0.5447], ["Ga", 0.3339, 0.0011, 0.5453], ["Ga", 0.1668, 0.1664, 0.5449], ["Ga", 0.3328, 0.5005, 0.545], ["Ga", 0.4999, 0.8343, 0.5447], ["Ga", 0.4989, 0.3339, 0.5449], ["Ga", 0.6648, 0.6669, 0.5445], ["Ga", 0.8338, 0.9994, 0.5444], ["Ga", 0.6664, 0.1663, 0.5446], ["Ga", 0.8326, 0.4995, 0.5437], ["Ga", 0.0007, 0.8343, 0.5449], ["Ga", 0.0001, 0.3329, 0.5441], ["N", 0.0, 0.5, 0.5311], ["N", 0.1667, 0.8333, 0.5311], ["N", 0.0, 0.0, 0.5311], ["N", 0.1667, 0.3333, 0.5311], ["N", 0.3333, 0.6667, 0.5311], ["N", 0.3333, 0.1667, 0.5311], ["N", 0.5, 0.5, 0.5311], ["N", 0.6667, 0.8333, 0.5311], ["N", 0.5, 0.0, 0.5311], ["N", 0.6667, 0.3333, 0.5311], ["N", 0.8333, 0.6667, 0.5311], ["N", 0.8333, 0.1667, 0.5311], ["Ga", 0.0, 0.5, 0.4892], ["Ga", 0.1667, 0.8333, 0.4892], ["Ga", 0.0, 0.0, 0.4892], ["Ga", 0.1667, 0.3333, 0.4892], ["Ga", 0.3333, 0.6667, 0.4892], ["Ga", 0.3333, 0.1667, 0.4892], ["Ga", 0.5, 0.5, 0.4892], ["Ga", 0.6667, 0.8333, 0.4892], ["Ga", 0.5, 0.0, 0.4892], ["Ga", 0.6667, 0.3333, 0.4892], ["Ga", 0.8333, 0.6667, 0.4892], ["Ga", 0.8333, 0.1667, 0.4892], ["N", 0.1667, 0.6667, 0.4755], ["N", 0.3333, 1.0, 0.4755], ["N", 0.1667, 0.1667, 0.4755], ["N", 0.3333, 0.5, 0.4755], ["N", 0.5, 0.8333, 0.4755], ["N", 0.5, 0.3333, 0.4755], ["N", 0.6667, 0.6667, 0.4755], ["N", 0.8333, 1.0, 0.4755], ["N", 0.6667, 0.1667, 0.4755], ["N", 0.8333, 0.5, 0.4755], ["N", 0.0, 0.8333, 0.4755], ["N", 1.0, 0.3333, 0.4755], ["Ga", 0.1667, 0.6667, 0.4336], ["Ga", 0.3333, 1.0, 0.4336], ["Ga", 0.1667, 0.1667, 0.4336], ["Ga", 0.3333, 0.5, 0.4336], ["Ga", 0.5, 0.8333, 0.4336], ["Ga", 0.5, 0.3333, 0.4336], ["Ga", 0.6667, 0.6667, 0.4336], ["Ga", 0.8333, 1.0, 0.4336], ["Ga", 0.6667, 0.1667, 0.4336], ["Ga", 0.8333, 0.5, 0.4336], ["Ga", 0.0, 0.8333, 0.4336], ["Ga", 1.0, 0.3333, 0.4336], ["N", 0.0, 0.5, 0.4199], ["N", 0.1667, 0.8333, 0.4199], ["N", 0.0, 0.0, 0.4199], ["N", 0.1667, 0.3333, 0.4199], ["N", 0.3333, 0.6667, 0.4199], ["N", 0.3333, 0.1667, 0.4199], ["N", 0.5, 0.5, 0.4199], ["N", 0.6667, 0.8333, 0.4199], ["N", 0.5, 0.0, 0.4199], ["N", 0.6667, 0.3333, 0.4199], ["N", 0.8333, 0.6667, 0.4199], ["N", 0.8333, 0.1667, 0.4199], ["Ga", 0.0, 0.5, 0.3781], ["Ga", 0.1667, 0.8333, 0.3781], ["Ga", 0.0, 0.0, 0.3781], ["Ga", 0.1667, 0.3333, 0.3781], ["Ga", 0.3333, 0.6667, 0.3781], ["Ga", 0.3333, 0.1667, 0.3781], ["Ga", 0.5, 0.5, 0.3781], ["Ga", 0.6667, 0.8333, 0.3781], ["Ga", 0.5, 0.0, 0.3781], ["Ga", 0.6667, 0.3333, 0.3781], ["Ga", 0.8333, 0.6667, 0.3781], ["Ga", 0.8333, 0.1667, 0.3781], ["N", 0.1667, 0.6667, 0.3644], ["N", 0.3333, 1.0, 0.3644], ["N", 0.1667, 0.1667, 0.3644], ["N", 0.3333, 0.5, 0.3644], ["N", 0.5, 0.8333, 0.3644], ["N", 0.5, 0.3333, 0.3644], ["N", 0.6667, 0.6667, 0.3644], ["N", 0.8333, 1.0, 0.3644], ["N", 0.6667, 0.1667, 0.3644], ["N", 0.8333, 0.5, 0.3644], ["N", 0.0, 0.8333, 0.3644], ["N", 1.0, 0.3333, 0.3644], ["H", 0.3333, 1.0, 0.3425], ["H", 0.1667, 0.1667, 0.3425], ["H", 0.3333, 0.5, 0.3425], ["H", 0.5, 0.8333, 0.3425], ["H", 0.6667, 0.6667, 0.3425], ["H", 0.6667, 0.1667, 0.3425], ["H", 0.8333, 0.5, 0.3425], ["H", 0.0, 0.8333, 0.3425], ["H", 1.0, 0.3333, 0.3425], ["Ga", 0.0027, 0.5031, 0.0026], ["Ga", 0.1667, 0.8422, 0.9979], ["Ga", 0.0005, 0.0074, 0.0029], ["Ga", 0.1626, 0.3348, 0.0006], ["Ga", 0.3301, 0.6633, 0.999], ["Ga", 0.3397, 0.1743, 0.9985], ["Ga", 0.4981, 0.5011, 0.001], ["Ga", 0.6622, 0.8301, 0.0001], ["Ga", 0.4903, 0.996, 0.0019], ["Ga", 0.6686, 0.3397, 0.9999], ["Ga", 0.8362, 0.6676, 0.9981], ["Ga", 0.8274, 0.1637, 0.0009], ["N", 0.1705, 0.6765, 0.013], ["N", 0.3296, 0.0046, 0.0139], ["N", 0.1723, 0.1725, 0.0136], ["N", 0.3303, 0.4992, 0.0143], ["N", 0.4958, 0.8304, 0.014], ["N", 0.5025, 0.3371, 0.0142], ["N", 0.6692, 0.6676, 0.013], ["N", 0.8273, 0.9978, 0.0146], ["N", 0.6613, 0.1672, 0.0128], ["N", 0.835, 0.5037, 0.0142], ["N", 0.9992, 0.8366, 0.0132], ["N", 0.9934, 0.3302, 0.0148], ["Ga", 0.1684, 0.6693, 0.0551], ["Ga", 0.332, 0.0005, 0.0555], ["Ga", 0.1687, 0.1682, 0.0555], ["Ga", 0.333, 0.5001, 0.0557], ["Ga", 0.4993, 0.8323, 0.0556], ["Ga", 0.5001, 0.3334, 0.0556], ["Ga", 0.6678, 0.6669, 0.0551], ["Ga", 0.832, 0.9994, 0.0561], ["Ga", 0.6662, 0.1672, 0.0553], ["Ga", 0.8332, 0.5008, 0.0557], ["Ga", 0.0, 0.8328, 0.0551], ["Ga", 0.9992, 0.3326, 0.0561], ["N", 0.0, 0.5, 0.0693], ["N", 0.1667, 0.8333, 0.0693], ["N", 0.0, 0.0, 0.0693], ["N", 0.1667, 0.3333, 0.0693], ["N", 0.3333, 0.6667, 0.0693], ["N", 0.3333, 0.1667, 0.0693], ["N", 0.5, 0.5, 0.0693], ["N", 0.6667, 0.8333, 0.0693], ["N", 0.5, 0.0, 0.0693], ["N", 0.6667, 0.3333, 0.0693], ["N", 0.8333, 0.6667, 0.0693], ["N", 0.8333, 0.1667, 0.0693], ["Ga", 0.0, 0.5, 0.1111], ["Ga", 0.1667, 0.8333, 0.1111], ["Ga", 0.0, 0.0, 0.1111], ["Ga", 0.1667, 0.3333, 0.1111], ["Ga", 0.3333, 0.6667, 0.1111], ["Ga", 0.3333, 0.1667, 0.1111], ["Ga", 0.5, 0.5, 0.1111], ["Ga", 0.6667, 0.8333, 0.1111], ["Ga", 0.5, 0.0, 0.1111], ["Ga", 0.6667, 0.3333, 0.1111], ["Ga", 0.8333, 0.6667, 0.1111], ["Ga", 0.8333, 0.1667, 0.1111], ["N", 0.1667, 0.6667, 0.1248], ["N", 0.3333, 1.0, 0.1248], ["N", 0.1667, 0.1667, 0.1248], ["N", 0.3333, 0.5, 0.1248], ["N", 0.5, 0.8333, 0.1248], ["N", 0.5, 0.3333, 0.1248], ["N", 0.6667, 0.6667, 0.1248], ["N", 0.8333, 1.0, 0.1248], ["N", 0.6667, 0.1667, 0.1248], ["N", 0.8333, 0.5, 0.1248], ["N", 0.0, 0.8333, 0.1248], ["N", 1.0, 0.3333, 0.1248], ["Ga", 0.1667, 0.6667, 0.1667], ["Ga", 0.3333, 1.0, 0.1667], ["Ga", 0.1667, 0.1667, 0.1667], ["Ga", 0.3333, 0.5, 0.1667], ["Ga", 0.5, 0.8333, 0.1667], ["Ga", 0.5, 0.3333, 0.1667], ["Ga", 0.6667, 0.6667, 0.1667], ["Ga", 0.8333, 1.0, 0.1667], ["Ga", 0.6667, 0.1667, 0.1667], ["Ga", 0.8333, 0.5, 0.1667], ["Ga", 0.0, 0.8333, 0.1667], ["Ga", 1.0, 0.3333, 0.1667], ["N", 0.0, 0.5, 0.1804], ["N", 0.1667, 0.8333, 0.1804], ["N", 0.0, 0.0, 0.1804], ["N", 0.1667, 0.3333, 0.1804], ["N", 0.3333, 0.6667, 0.1804], ["N", 0.3333, 0.1667, 0.1804], ["N", 0.5, 0.5, 0.1804], ["N", 0.6667, 0.8333, 0.1804], ["N", 0.5, 0.0, 0.1804], ["N", 0.6667, 0.3333, 0.1804], ["N", 0.8333, 0.6667, 0.1804], ["N", 0.8333, 0.1667, 0.1804], ["Ga", 0.0, 0.5, 0.2223], ["Ga", 0.1667, 0.8333, 0.2223], ["Ga", 0.0, 0.0, 0.2223], ["Ga", 0.1667, 0.3333, 0.2223], ["Ga", 0.3333, 0.6667, 0.2223], ["Ga", 0.3333, 0.1667, 0.2223], ["Ga", 0.5, 0.5, 0.2223], ["Ga", 0.6667, 0.8333, 0.2223], ["Ga", 0.5, 0.0, 0.2223], ["Ga", 0.6667, 0.3333, 0.2223], ["Ga", 0.8333, 0.6667, 0.2223], ["Ga", 0.8333, 0.1667, 0.2223], ["N", 0.1667, 0.6667, 0.236], ["N", 0.3333, 1.0, 0.236], ["N", 0.1667, 0.1667, 0.236], ["N", 0.3333, 0.5, 0.236], ["N", 0.5, 0.8333, 0.236], ["N", 0.5, 0.3333, 0.236], ["N", 0.6667, 0.6667, 0.236], ["N", 0.8333, 1.0, 0.236], ["N", 0.6667, 0.1667, 0.236], ["N", 0.8333, 0.5, 0.236], ["N", 0.0, 0.8333, 0.236], ["N", 1.0, 0.3333, 0.236], ["H", 0.3333, 1.0, 0.2578], ["H", 0.1667, 0.1667, 0.2578], ["H", 0.3333, 0.5, 0.2578], ["H", 0.5, 0.8333, 0.2578], ["H", 0.6667, 0.6667, 0.2578], ["H", 0.6667, 0.1667, 0.2578], ["H", 0.8333, 0.5, 0.2578], ["H", 0.0, 0.8333, 0.2578], ["H", 1.0, 0.3333, 0.2578], ["O", 0.1666, 0.1587, 0.6838], ["Hf", 0.0142, 0.6963, 0.7191], ["Hf", 0.5352, 0.3787, 0.9333], ["O", 0.4639, 0.5129, 0.6403], ["O", 0.3219, 0.6201, 0.9061], ["O", 0.5376, 0.5026, 0.7537], ["O", 0.2181, 0.7145, 0.6942], ["O", 0.3213, 0.2082, 0.847], ["O", 0.5594, 0.8415, 0.9089], ["O", 0.5074, 0.8546, 0.6831], ["O", 0.4654, 0.3479, 0.6907], ["Hf", 0.4854, 0.6488, 0.9327], ["O", 0.6232, 0.815, 0.9605], ["O", 0.797, 0.1211, 0.9608], ["O", 0.7453, 0.1433, 0.7454], ["O", 0.8969, 0.987, 0.9139], ["O", 0.7786, 0.9478, 0.8541], ["O", 0.5801, 0.1901, 0.7961], ["O", 0.9296, 0.3302, 0.9247], ["Hf", 0.1514, 0.4948, 0.932], ["Hf", 0.1403, 0.981, 0.6684], ["O", 0.8799, 0.9774, 0.7502], ["O", 0.1692, 0.8983, 0.9586], ["O", 0.3412, 0.1879, 0.6417], ["Hf", 0.6437, 0.7672, 0.8361], ["Nb", 0.3896, 0.3978, 0.8283], ["O", 0.6117, 0.1448, 0.6924], ["O", 0.4133, 0.2253, 0.9038], ["O", 0.7841, 0.2055, 0.868], ["Hf", 0.9286, 0.9117, 0.8741], ["O", 0.1218, 0.329, 0.9624], ["O", 0.6398, 0.7779, 0.7944], ["O", 0.3017, 0.9552, 0.8021], ["Hf", 0.6304, 0.501, 0.7163], ["O", 0.348, 0.7141, 0.6395], ["O", 0.7926, 0.6302, 0.6353], ["Hf", 0.608, 0.3646, 0.7799], ["O", 0.8263, 0.6624, 0.7308], ["O", 0.6552, 0.3298, 0.6382], ["O", 0.1593, 0.0432, 0.9129], ["O", 0.1293, 0.3504, 0.6927], ["O", 0.4168, 0.294, 0.7979], ["O", 0.3878, 0.1984, 0.9593], ["O", 0.7925, 0.7266, 0.8526], ["Hf", 0.6854, 0.0386, 0.6678], ["O", 0.0534, 0.5975, 0.9131], ["O", 0.3186, 0.6199, 0.9598], ["O", 0.9299, 0.5672, 0.8574], ["O", 0.8376, 0.1392, 0.6372], ["Nb", 0.3392, 0.8436, 0.6664], ["O", 0.215, 0.6836, 0.8598], ["Hf", 0.6239, 0.2143, 0.8811], ["O", 0.0404, 0.1251, 0.8626], ["Nb", 0.2878, 0.8127, 0.7791], ["Nb", 0.8396, 0.5158, 0.6552], ["O", 0.6523, 0.8534, 0.6388], ["O", 0.6899, 0.3786, 0.9606], ["O", 0.7032, 0.3981, 0.906], ["Hf", 0.7226, 0.9835, 0.7688], ["O", 0.547, 0.0871, 0.916], ["O", 0.47, 0.8505, 0.7712], ["Hf", 0.4007, 0.8121, 0.881], ["Hf", 0.3058, 0.3626, 0.6697], ["Hf", 0.2093, 0.5371, 0.8331], ["O", 0.4605, 0.7366, 0.8478], ["O", 0.6657, 0.3601, 0.7399], ["O", 0.6288, 0.7892, 0.7378], ["O", 0.0151, 0.0088, 0.6406], ["O", 0.9722, 0.6546, 0.6776], ["O", 0.4759, 0.0306, 0.8582], ["O", 0.0207, 0.5167, 0.9641], ["O", 0.1529, 0.3147, 0.6389], ["O", 0.5303, 0.5275, 0.9094], ["O", 0.1924, 0.8549, 0.6405], ["O", 0.9865, 0.4899, 0.7224], ["Hf", 0.4862, 0.6521, 0.7648], ["O", 0.8256, 0.9827, 0.6864], ["Hf", 0.785, 0.2892, 0.7181], ["O", 0.4564, 0.9645, 0.9625], ["O", 0.6, 0.3184, 0.848], ["Hf", 0.8209, 0.8519, 0.7177], ["Hf", 0.5077, 0.2125, 0.6678], ["O", 0.9357, 0.7674, 0.903], ["Hf", 0.6182, 0.9836, 0.941], ["O", 0.2728, 0.4086, 0.8567], ["Hf", 0.9894, 0.876, 0.9394], ["Hf", 0.3342, 0.0346, 0.93], ["Hf", 0.0762, 0.7317, 0.8786], ["Hf", 0.8714, 0.4761, 0.9342], ["O", 0.9597, 0.4714, 0.6363], ["O", 0.0345, 0.3643, 0.8296], ["O", 0.7571, 0.513, 0.8018], ["Hf", 0.8965, 0.1669, 0.8412], ["O", 0.9938, 0.0308, 0.964], ["O", 0.7298, 0.4201, 0.6891], ["O", 0.6648, 0.6686, 0.6905], ["O", 0.8083, 0.0835, 0.8042], ["O", 0.1536, 0.3124, 0.9105], ["O", 0.334, 0.0077, 0.682], ["Hf", 0.4316, 0.1247, 0.8257], ["Hf", 0.7515, 0.527, 0.8433], ["O", 0.5127, 0.0249, 0.6415], ["O", 0.3473, 0.5116, 0.8038], ["Hf", 0.2244, 0.2144, 0.885], ["O", 0.8697, 0.6828, 0.9584], ["O", 0.0845, 0.8928, 0.8578], ["Hf", 0.534, 0.6915, 0.6647], ["O", 0.275, 0.8701, 0.9017], ["O", 0.0219, 0.8806, 0.7027], ["O", 0.2994, 0.5827, 0.7465], ["O", 0.366, 0.5538, 0.6885], ["O", 0.2001, 0.6529, 0.8001], ["Hf", 0.9791, 0.1748, 0.9361], ["O", 0.5626, 0.543, 0.8381], ["Hf", 0.9958, 0.1756, 0.6676], ["O", 0.862, 0.2277, 0.6861], ["O", 0.1688, 0.7895, 0.7482], ["O", 0.4972, 0.5024, 0.9616], ["Hf", 0.1904, 0.5314, 0.7119]]}, "structure_after_r2scan": {"lattice_angstrom": [[9.567, 5.524, 0.0], [-9.567, 5.524, 0.0], [0.0, 0.0, 46.735]], "sites_fractional": [["Ga", 0.9981, 0.4948, 0.5979], ["Ga", 0.1697, 0.8326, 0.6008], ["Ga", 0.0016, 0.9981, 0.6013], ["Ga", 0.1663, 0.33, 0.6], ["Ga", 0.3348, 0.6693, 0.6001], ["Ga", 0.3347, 0.1683, 0.6019], ["Ga", 0.4981, 0.5004, 0.6009], ["Ga", 0.6684, 0.8367, 0.5999], ["Ga", 0.5034, 0.0016, 0.6013], ["Ga", 0.6652, 0.3307, 0.5987], ["Ga", 0.8297, 0.664, 0.5975], ["Ga", 0.8364, 0.1633, 0.5992], ["N", 0.166, 0.6651, 0.5869], ["N", 0.3363, 0.002, 0.5876], ["N", 0.1684, 0.1642, 0.5867], ["N", 0.3314, 0.5005, 0.5871], ["N", 0.5006, 0.8358, 0.5863], ["N", 0.4991, 0.3348, 0.5869], ["N", 0.6628, 0.6667, 0.5864], ["N", 0.8371, 0.9967, 0.5858], ["N", 0.6693, 0.1652, 0.5866], ["N", 0.8316, 0.497, 0.5849], ["N", 0.0018, 0.8313, 0.5873], ["N", 0.0015, 0.3299, 0.5858], ["Ga", 0.167, 0.667, 0.5448], ["Ga", 0.3343, 0.001, 0.5455], ["Ga", 0.167, 0.1661, 0.5452], ["Ga", 0.3329, 0.5001, 0.5451], ["Ga", 0.5002, 0.8342, 0.5448], ["Ga", 0.4992, 0.3335, 0.545], ["Ga", 0.6653, 0.6666, 0.5447], ["Ga", 0.8341, 0.9992, 0.5446], ["Ga", 0.6668, 0.1659, 0.5448], ["Ga", 0.8328, 0.4993, 0.5439], ["Ga", 0.0009, 0.8339, 0.5451], ["Ga", 0.0004, 0.3324, 0.5444], ["N", 0.0, 0.5, 0.5311], ["N", 0.1667, 0.8333, 0.5311], ["N", 0.0, 0.0, 0.5311], ["N", 0.1667, 0.3333, 0.5311], ["N", 0.3333, 0.6667, 0.5311], ["N", 0.3333, 0.1667, 0.5311], ["N", 0.5, 0.5, 0.5311], ["N", 0.6667, 0.8333, 0.5311], ["N", 0.5, 0.0, 0.5311], ["N", 0.6667, 0.3333, 0.5311], ["N", 0.8333, 0.6667, 0.5311], ["N", 0.8333, 0.1667, 0.5311], ["Ga", 0.0, 0.5, 0.4892], ["Ga", 0.1667, 0.8333, 0.4892], ["Ga", 0.0, 0.0, 0.4892], ["Ga", 0.1667, 0.3333, 0.4892], ["Ga", 0.3333, 0.6667, 0.4892], ["Ga", 0.3333, 0.1667, 0.4892], ["Ga", 0.5, 0.5, 0.4892], ["Ga", 0.6667, 0.8333, 0.4892], ["Ga", 0.5, 0.0, 0.4892], ["Ga", 0.6667, 0.3333, 0.4892], ["Ga", 0.8333, 0.6667, 0.4892], ["Ga", 0.8333, 0.1667, 0.4892], ["N", 0.1667, 0.6667, 0.4755], ["N", 0.3333, 1.0, 0.4755], ["N", 0.1667, 0.1667, 0.4755], ["N", 0.3333, 0.5, 0.4755], ["N", 0.5, 0.8333, 0.4755], ["N", 0.5, 0.3333, 0.4755], ["N", 0.6667, 0.6667, 0.4755], ["N", 0.8333, 1.0, 0.4755], ["N", 0.6667, 0.1667, 0.4755], ["N", 0.8333, 0.5, 0.4755], ["N", 0.0, 0.8333, 0.4755], ["N", 1.0, 0.3333, 0.4755], ["Ga", 0.1667, 0.6667, 0.4336], ["Ga", 0.3333, 1.0, 0.4336], ["Ga", 0.1667, 0.1667, 0.4336], ["Ga", 0.3333, 0.5, 0.4336], ["Ga", 0.5, 0.8333, 0.4336], ["Ga", 0.5, 0.3333, 0.4336], ["Ga", 0.6667, 0.6667, 0.4336], ["Ga", 0.8333, 1.0, 0.4336], ["Ga", 0.6667, 0.1667, 0.4336], ["Ga", 0.8333, 0.5, 0.4336], ["Ga", 0.0, 0.8333, 0.4336], ["Ga", 1.0, 0.3333, 0.4336], ["N", 0.0, 0.5, 0.4199], ["N", 0.1667, 0.8333, 0.4199], ["N", 0.0, 0.0, 0.4199], ["N", 0.1667, 0.3333, 0.4199], ["N", 0.3333, 0.6667, 0.4199], ["N", 0.3333, 0.1667, 0.4199], ["N", 0.5, 0.5, 0.4199], ["N", 0.6667, 0.8333, 0.4199], ["N", 0.5, 0.0, 0.4199], ["N", 0.6667, 0.3333, 0.4199], ["N", 0.8333, 0.6667, 0.4199], ["N", 0.8333, 0.1667, 0.4199], ["Ga", 0.0, 0.5, 0.3781], ["Ga", 0.1667, 0.8333, 0.3781], ["Ga", 0.0, 0.0, 0.3781], ["Ga", 0.1667, 0.3333, 0.3781], ["Ga", 0.3333, 0.6667, 0.3781], ["Ga", 0.3333, 0.1667, 0.3781], ["Ga", 0.5, 0.5, 0.3781], ["Ga", 0.6667, 0.8333, 0.3781], ["Ga", 0.5, 0.0, 0.3781], ["Ga", 0.6667, 0.3333, 0.3781], ["Ga", 0.8333, 0.6667, 0.3781], ["Ga", 0.8333, 0.1667, 0.3781], ["N", 0.1667, 0.6667, 0.3644], ["N", 0.3333, 1.0, 0.3644], ["N", 0.1667, 0.1667, 0.3644], ["N", 0.3333, 0.5, 0.3644], ["N", 0.5, 0.8333, 0.3644], ["N", 0.5, 0.3333, 0.3644], ["N", 0.6667, 0.6667, 0.3644], ["N", 0.8333, 1.0, 0.3644], ["N", 0.6667, 0.1667, 0.3644], ["N", 0.8333, 0.5, 0.3644], ["N", 0.0, 0.8333, 0.3644], ["N", 1.0, 0.3333, 0.3644], ["H", 0.3333, 1.0, 0.3425], ["H", 0.1667, 0.1667, 0.3425], ["H", 0.3333, 0.5, 0.3425], ["H", 0.5, 0.8333, 0.3425], ["H", 0.6667, 0.6667, 0.3425], ["H", 0.6667, 0.1667, 0.3425], ["H", 0.8333, 0.5, 0.3425], ["H", 0.0, 0.8333, 0.3425], ["H", 1.0, 0.3333, 0.3425], ["Ga", 0.0017, 0.5014, 0.0019], ["Ga", 0.1676, 0.841, 0.9981], ["Ga", 0.0023, 0.006, 0.0032], ["Ga", 0.1633, 0.3338, 0.0006], ["Ga", 0.3314, 0.6628, 0.9987], ["Ga", 0.3413, 0.1729, 0.9982], ["Ga", 0.4974, 0.499, 0.0007], ["Ga", 0.6627, 0.8291, 0.0005], ["Ga", 0.4919, 0.9956, 0.0018], ["Ga", 0.6707, 0.3403, 0.9991], ["Ga", 0.8354, 0.6697, 0.9996], ["Ga", 0.8293, 0.1626, 0.0005], ["N", 0.1701, 0.6739, 0.0126], ["N", 0.331, 0.0037, 0.0139], ["N", 0.1744, 0.1724, 0.0137], ["N", 0.3307, 0.4986, 0.0143], ["N", 0.4963, 0.8299, 0.0141], ["N", 0.5042, 0.3364, 0.0138], ["N", 0.6665, 0.6657, 0.0136], ["N", 0.8289, 0.997, 0.0145], ["N", 0.6635, 0.1674, 0.0124], ["N", 0.8355, 0.5039, 0.0141], ["N", 0.002, 0.8369, 0.014], ["N", 0.9942, 0.3295, 0.0147], ["Ga", 0.1682, 0.6689, 0.0548], ["Ga", 0.3321, 0.0005, 0.0554], ["Ga", 0.1693, 0.1684, 0.0554], ["Ga", 0.3331, 0.5, 0.0556], ["Ga", 0.4991, 0.8321, 0.0556], ["Ga", 0.5005, 0.3335, 0.0553], ["Ga", 0.667, 0.6665, 0.0553], ["Ga", 0.8321, 0.9994, 0.056], ["Ga", 0.6664, 0.1675, 0.055], ["Ga", 0.8332, 0.5006, 0.0555], ["Ga", 0.0006, 0.8331, 0.0555], ["Ga", 0.9992, 0.3325, 0.0559], ["N", 0.0, 0.5, 0.0693], ["N", 0.1667, 0.8333, 0.0693], ["N", 0.0, 0.0, 0.0693], ["N", 0.1667, 0.3333, 0.0693], ["N", 0.3333, 0.6667, 0.0693], ["N", 0.3333, 0.1667, 0.0693], ["N", 0.5, 0.5, 0.0693], ["N", 0.6667, 0.8333, 0.0693], ["N", 0.5, 0.0, 0.0693], ["N", 0.6667, 0.3333, 0.0693], ["N", 0.8333, 0.6667, 0.0693], ["N", 0.8333, 0.1667, 0.0693], ["Ga", 0.0, 0.5, 0.1111], ["Ga", 0.1667, 0.8333, 0.1111], ["Ga", 0.0, 0.0, 0.1111], ["Ga", 0.1667, 0.3333, 0.1111], ["Ga", 0.3333, 0.6667, 0.1111], ["Ga", 0.3333, 0.1667, 0.1111], ["Ga", 0.5, 0.5, 0.1111], ["Ga", 0.6667, 0.8333, 0.1111], ["Ga", 0.5, 0.0, 0.1111], ["Ga", 0.6667, 0.3333, 0.1111], ["Ga", 0.8333, 0.6667, 0.1111], ["Ga", 0.8333, 0.1667, 0.1111], ["N", 0.1667, 0.6667, 0.1248], ["N", 0.3333, 1.0, 0.1248], ["N", 0.1667, 0.1667, 0.1248], ["N", 0.3333, 0.5, 0.1248], ["N", 0.5, 0.8333, 0.1248], ["N", 0.5, 0.3333, 0.1248], ["N", 0.6667, 0.6667, 0.1248], ["N", 0.8333, 1.0, 0.1248], ["N", 0.6667, 0.1667, 0.1248], ["N", 0.8333, 0.5, 0.1248], ["N", 0.0, 0.8333, 0.1248], ["N", 1.0, 0.3333, 0.1248], ["Ga", 0.1667, 0.6667, 0.1667], ["Ga", 0.3333, 1.0, 0.1667], ["Ga", 0.1667, 0.1667, 0.1667], ["Ga", 0.3333, 0.5, 0.1667], ["Ga", 0.5, 0.8333, 0.1667], ["Ga", 0.5, 0.3333, 0.1667], ["Ga", 0.6667, 0.6667, 0.1667], ["Ga", 0.8333, 1.0, 0.1667], ["Ga", 0.6667, 0.1667, 0.1667], ["Ga", 0.8333, 0.5, 0.1667], ["Ga", 0.0, 0.8333, 0.1667], ["Ga", 1.0, 0.3333, 0.1667], ["N", 0.0, 0.5, 0.1804], ["N", 0.1667, 0.8333, 0.1804], ["N", 0.0, 0.0, 0.1804], ["N", 0.1667, 0.3333, 0.1804], ["N", 0.3333, 0.6667, 0.1804], ["N", 0.3333, 0.1667, 0.1804], ["N", 0.5, 0.5, 0.1804], ["N", 0.6667, 0.8333, 0.1804], ["N", 0.5, 0.0, 0.1804], ["N", 0.6667, 0.3333, 0.1804], ["N", 0.8333, 0.6667, 0.1804], ["N", 0.8333, 0.1667, 0.1804], ["Ga", 0.0, 0.5, 0.2223], ["Ga", 0.1667, 0.8333, 0.2223], ["Ga", 0.0, 0.0, 0.2223], ["Ga", 0.1667, 0.3333, 0.2223], ["Ga", 0.3333, 0.6667, 0.2223], ["Ga", 0.3333, 0.1667, 0.2223], ["Ga", 0.5, 0.5, 0.2223], ["Ga", 0.6667, 0.8333, 0.2223], ["Ga", 0.5, 0.0, 0.2223], ["Ga", 0.6667, 0.3333, 0.2223], ["Ga", 0.8333, 0.6667, 0.2223], ["Ga", 0.8333, 0.1667, 0.2223], ["N", 0.1667, 0.6667, 0.236], ["N", 0.3333, 1.0, 0.236], ["N", 0.1667, 0.1667, 0.236], ["N", 0.3333, 0.5, 0.236], ["N", 0.5, 0.8333, 0.236], ["N", 0.5, 0.3333, 0.236], ["N", 0.6667, 0.6667, 0.236], ["N", 0.8333, 1.0, 0.236], ["N", 0.6667, 0.1667, 0.236], ["N", 0.8333, 0.5, 0.236], ["N", 0.0, 0.8333, 0.236], ["N", 1.0, 0.3333, 0.236], ["H", 0.3333, 1.0, 0.2578], ["H", 0.1667, 0.1667, 0.2578], ["H", 0.3333, 0.5, 0.2578], ["H", 0.5, 0.8333, 0.2578], ["H", 0.6667, 0.6667, 0.2578], ["H", 0.6667, 0.1667, 0.2578], ["H", 0.8333, 0.5, 0.2578], ["H", 0.0, 0.8333, 0.2578], ["H", 1.0, 0.3333, 0.2578], ["O", 0.1734, 0.1479, 0.6837], ["Hf", 0.0203, 0.6832, 0.7193], ["Hf", 0.5409, 0.3758, 0.9327], ["O", 0.4701, 0.5053, 0.6405], ["O", 0.3294, 0.6081, 0.9063], ["O", 0.5454, 0.4905, 0.7542], ["O", 0.2247, 0.7041, 0.6942], ["O", 0.3199, 0.1893, 0.8462], ["O", 0.5617, 0.8375, 0.9089], ["O", 0.513, 0.845, 0.6833], ["O", 0.4706, 0.336, 0.6915], ["Hf", 0.4934, 0.646, 0.9327], ["O", 0.6231, 0.8121, 0.9611], ["O", 0.8014, 0.1168, 0.9606], ["O", 0.7538, 0.1317, 0.7455], ["O", 0.8991, 0.9751, 0.9143], ["O", 0.7813, 0.9348, 0.8541], ["O", 0.5863, 0.171, 0.7965], ["O", 0.9301, 0.311, 0.9229], ["Hf", 0.1602, 0.4881, 0.9319], ["Hf", 0.1452, 0.9695, 0.6688], ["O", 0.8866, 0.9629, 0.7503], ["O", 0.1705, 0.8914, 0.9588], ["O", 0.3485, 0.1818, 0.6419], ["Hf", 0.6477, 0.7528, 0.8366], ["Nb", 0.3967, 0.3814, 0.8281], ["O", 0.6187, 0.1353, 0.6926], ["O", 0.4166, 0.222, 0.9037], ["O", 0.7826, 0.19, 0.8673], ["Hf", 0.9329, 0.899, 0.8741], ["O", 0.1239, 0.3243, 0.9624], ["O", 0.6454, 0.7661, 0.7949], ["O", 0.3057, 0.9362, 0.8016], ["Hf", 0.6371, 0.4878, 0.7172], ["O", 0.3512, 0.7051, 0.6395], ["O", 0.7975, 0.626, 0.6359], ["Hf", 0.6169, 0.3468, 0.7808], ["O", 0.833, 0.6501, 0.7311], ["O", 0.6589, 0.3241, 0.6384], ["O", 0.1633, 0.0364, 0.9126], ["O", 0.1384, 0.3391, 0.6935], ["O", 0.4247, 0.2773, 0.7978], ["O", 0.3923, 0.1921, 0.9594], ["O", 0.797, 0.7133, 0.8527], ["Hf", 0.6927, 0.0288, 0.6682], ["O", 0.0578, 0.5822, 0.913], ["O", 0.3211, 0.6174, 0.9599], ["O", 0.9315, 0.5532, 0.8593], ["O", 0.8433, 0.1314, 0.6375], ["Nb", 0.3452, 0.8338, 0.6666], ["O", 0.2212, 0.675, 0.8602], ["Hf", 0.6232, 0.2001, 0.8802], ["O", 0.0429, 0.1131, 0.8628], ["Nb", 0.2941, 0.7946, 0.7789], ["Nb", 0.8427, 0.5083, 0.6554], ["O", 0.6566, 0.8435, 0.639], ["O", 0.696, 0.3771, 0.9596], ["O", 0.7036, 0.3847, 0.9039], ["Hf", 0.7308, 0.9712, 0.769], ["O", 0.5469, 0.0795, 0.9157], ["O", 0.4778, 0.8376, 0.7712], ["Hf", 0.4072, 0.8091, 0.8803], ["Hf", 0.3127, 0.3524, 0.6701], ["Hf", 0.222, 0.5269, 0.8348], ["O", 0.4629, 0.7186, 0.8487], ["O", 0.6743, 0.3476, 0.7404], ["O", 0.6357, 0.775, 0.7377], ["O", 0.0207, 0.999, 0.6408], ["O", 0.9784, 0.6447, 0.6775], ["O", 0.475, 0.0134, 0.8579], ["O", 0.012, 0.5011, 0.9634], ["O", 0.1593, 0.3066, 0.6393], ["O", 0.5542, 0.535, 0.9099], ["O", 0.1977, 0.8475, 0.6405], ["O", 0.9936, 0.4776, 0.7222], ["Hf", 0.4954, 0.6408, 0.765], ["O", 0.8306, 0.969, 0.6862], ["Hf", 0.7934, 0.2784, 0.7185], ["O", 0.4607, 0.962, 0.9627], ["O", 0.5968, 0.302, 0.8473], ["Hf", 0.8283, 0.8388, 0.7177], ["Hf", 0.5145, 0.2028, 0.6683], ["O", 0.9428, 0.7581, 0.9036], ["Hf", 0.6212, 0.9797, 0.941], ["O", 0.2863, 0.3962, 0.8577], ["Hf", 0.9887, 0.869, 0.9398], ["Hf", 0.3349, 0.0272, 0.93], ["Hf", 0.0812, 0.7212, 0.8792], ["Hf", 0.8726, 0.4488, 0.9312], ["O", 0.962, 0.4636, 0.6364], ["O", 0.0456, 0.3549, 0.8326], ["O", 0.7647, 0.4932, 0.8031], ["Hf", 0.9016, 0.1549, 0.8415], ["O", 0.0031, 0.0299, 0.9645], ["O", 0.7362, 0.4087, 0.6893], ["O", 0.6703, 0.6546, 0.6908], ["O", 0.8207, 0.0743, 0.8038], ["O", 0.1602, 0.3033, 0.9108], ["O", 0.3393, 0.9979, 0.6823], ["Hf", 0.4313, 0.1071, 0.8247], ["Hf", 0.7544, 0.5122, 0.8444], ["O", 0.5182, 0.0176, 0.6418], ["O", 0.3518, 0.4934, 0.8043], ["Hf", 0.2295, 0.2062, 0.8844], ["O", 0.8604, 0.6974, 0.9609], ["O", 0.0875, 0.88, 0.8579], ["Hf", 0.5423, 0.6816, 0.6654], ["O", 0.2783, 0.8594, 0.9024], ["O", 0.0298, 0.869, 0.7033], ["O", 0.307, 0.572, 0.7468], ["O", 0.3728, 0.5457, 0.6885], ["O", 0.2121, 0.6384, 0.801], ["Hf", 0.9868, 0.1651, 0.9358], ["O", 0.568, 0.5297, 0.8381], ["Hf", 0.0032, 0.1661, 0.668], ["O", 0.869, 0.2137, 0.687], ["O", 0.173, 0.7696, 0.7484], ["O", 0.492, 0.4926, 0.9614], ["Hf", 0.1991, 0.5213, 0.7122]]}, "definitions": "The barrier for holes is the channel's valence edge less the insulator's, and that for electrons is the insulator's conduction edge less the channel's. By our own rule, the glass's valence edge passes over one filled level for every 20 anions, which in oxides usually puts it 0.2 to 0.7 eV under the highest, and with nitrogen can put it further. Its conduction edge passes over up to as many empty levels that are spread over fewer than ten atoms.", "run_times": ["r²SCAN and HSE06 on the channel's crystal (4 atoms): 11 s on 16 vCPUs (Intel Xeon).", "melt, quench and vibrations of the glass with PET-MAD, 6 runs (110 atoms): 1,547 to 1,748 s each on 4 vCPUs (AMD EPYC).", "r²SCAN relaxation of the glass in the DFT code, 6 runs (110 atoms): 543 to 1,457 s each on 16 vCPUs (Intel Xeon).", "levels of the glass in the DFT code, once with HSE06 and twice with dielectric-dependent PBE0, 6 runs (110 atoms): 823 to 1,585 s each on 16 vCPUs (Intel Xeon).", "melt and quench of the insulator on the channel with PET-MAD, 10 runs (287 atoms): 1,143 to 1,571 s each on 16 vCPUs (AMD EPYC).", "r²SCAN relaxation of the stack in the DFT code, 10 runs (377 atoms): 505 to 2,061 s each on 16 vCPUs (Intel Xeon)."]}